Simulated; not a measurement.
{"formula": "C6H6MnN4S2", "space_group": "P2_1/c", "property": "electric field gradients and quadrupole couplings", "method": {"name": "r²SCAN+rVV10", "program": "dft", "known_error": "In our tests on 74 crystals, none a known magnet or with a U, 83 quadrupole couplings lay typically 10% from the measured ones, but small ones can be far off, and in four salts with nearly degenerate d orbitals Fe's Mössbauer splittings were mostly 1.6 to 3 times too large."}, "notes": ["The gradients are for atoms at rest. Vzz is the tensor's principal value of largest size. A coupling is the size of eQVzz/h, for the isotope's tabulated quadrupole moment Q (Stone, IAEA, INDC(NDS)-0833, 2021). A site's number counts its element's sites in the structure's order.", "The gradients are those of the magnetic state, whose order, uneven filling of the orbitals or slight distortion can give a site a gradient or an asymmetry that the structure's symmetry forbids. Where it makes a site's atoms differ, the largest is given. An NQR line leaves out the hyperfine field of that order, which would split it.", "Our tests had no ²H, and no ¹⁴N in a molecule. Where water or a CH₃, NH₃ or NH₄ group turns, a measured coupling is an average, and can be far smaller.", "The remaining notes are on the crystal's structure and ground state.", "Without a U, the gap in r²SCAN+rVV10 of a compound with moments on an open d shell can be several times too narrow.", "r²SCAN+rVV10 can choose the wrong magnetic order, or give one to a crystal that really has none."], "values": {"sites": {"Mn": {"Vzz_1e21_V_per_m2": 4.21, "asymmetry": 0.79, "Vzz_axis": "towards a neighbouring N", "isotope": "55Mn", "quadrupole_coupling_size_MHz": 33.6, "highest_NQR_line_MHz": 9.19}, "C1": {"Vzz_1e21_V_per_m2": -3.25, "asymmetry": 0.03}, "C2": {"Vzz_1e21_V_per_m2": -4.15, "asymmetry": 0.01}, "C3": {"Vzz_1e21_V_per_m2": 2.28, "asymmetry": 0.06}, "C4": {"Vzz_1e21_V_per_m2": -3.67, "asymmetry": 0.15}, "C5": {"Vzz_1e21_V_per_m2": -4.27, "asymmetry": 0.04}, "C6": {"Vzz_1e21_V_per_m2": 2.25, "asymmetry": 0.17}, "N1": {"Vzz_1e21_V_per_m2": -5.9, "asymmetry": 0.05, "isotope": "14N", "quadrupole_coupling_size_MHz": 2.92, "highest_NQR_line_MHz": 2.22}, "N2": {"Vzz_1e21_V_per_m2": -3.24, "asymmetry": 0.24, "isotope": "14N", "quadrupole_coupling_size_MHz": 1.6, "highest_NQR_line_MHz": 1.3}, "N3": {"Vzz_1e21_V_per_m2": -2.01, "asymmetry": 0.15, "isotope": "14N", "quadrupole_coupling_size_MHz": 0.994, "highest_NQR_line_MHz": 0.783}, "N4": {"Vzz_1e21_V_per_m2": -5.86, "asymmetry": 0.01, "isotope": "14N", "quadrupole_coupling_size_MHz": 2.9, "highest_NQR_line_MHz": 2.18}, "H1": {"Vzz_1e21_V_per_m2": 2.72, "asymmetry": 0.04, "isotope": "2H", "quadrupole_coupling_size_MHz": 0.188, "highest_NQR_line_MHz": 0.143}, "H2": {"Vzz_1e21_V_per_m2": 2.7, "asymmetry": 0.04, "isotope": "2H", "quadrupole_coupling_size_MHz": 0.187, "highest_NQR_line_MHz": 0.142}, "H3": {"Vzz_1e21_V_per_m2": 2.7, "asymmetry": 0.03, "isotope": "2H", "quadrupole_coupling_size_MHz": 0.187, "highest_NQR_line_MHz": 0.142}, "H4": {"Vzz_1e21_V_per_m2": 2.73, "asymmetry": 0.04, "isotope": "2H", "quadrupole_coupling_size_MHz": 0.189, "highest_NQR_line_MHz": 0.144}, "H5": {"Vzz_1e21_V_per_m2": 2.76, "asymmetry": 0.05, "isotope": "2H", "quadrupole_coupling_size_MHz": 0.191, "highest_NQR_line_MHz": 0.145}, "H6": {"Vzz_1e21_V_per_m2": 2.63, "asymmetry": 0.05, "isotope": "2H", "quadrupole_coupling_size_MHz": 0.182, "highest_NQR_line_MHz": 0.139}, "S1": {"Vzz_1e21_V_per_m2": 20.8, "asymmetry": 0.21, "isotope": "33S", "quadrupole_coupling_size_MHz": 34.9, "highest_NQR_line_MHz": 17.6}, "S2": {"Vzz_1e21_V_per_m2": 18.9, "asymmetry": 0.12, "isotope": "33S", "quadrupole_coupling_size_MHz": 31.7, "highest_NQR_line_MHz": 15.9}}}, "structure": {"cell": {"a": 8.885, "b": 8.873, "c": 13.722, "beta": 113.6}, "sites": [["Mn", "4e", 0.0146, 0.0496, 0.3884], ["C", "4e", 0.1383, 0.7203, 0.3463], ["C", "4e", 0.1416, 0.6068, 0.609], ["C", "4e", 0.2069, 0.0424, 0.1117], ["C", "4e", 0.3069, 0.0928, 0.6041], ["C", "4e", 0.3512, 0.2952, 0.8887], ["C", "4e", 0.4828, 0.7461, 0.5849], ["N", "4e", 0.0908, 0.727, 0.6056], ["N", "4e", 0.1072, 0.6577, 0.8657], ["N", "4e", 0.167, 0.0543, 0.5638], ["N", "4e", 0.2168, 0.1678, 0.3652], ["H", "4e", 0.1311, 0.1248, 0.1304], ["H", "4e", 0.2082, 0.0693, 0.0343], ["H", "4e", 0.332, 0.0472, 0.1727], ["H", "4e", 0.3968, 0.6694, 0.0358], ["H", "4e", 0.4615, 0.6405, 0.5403], ["H", "4e", 0.4649, 0.729, 0.6584], ["S", "4e", 0.1795, 0.5498, 0.3211], ["S", "4e", 0.4944, 0.1465, 0.6519]], "relaxed_in": "r²SCAN+rVV10", "starting_structure": "a measured one from the Crystallography Open Database"}, "ground_state": {"method": "r²SCAN+rVV10", "program": "dft", "energy_above_hull_meV_per_atom": 245, "magnetic_order": "antiferromagnetic"}, "notes_on_the_results": {"notes": ["By Löwdin's projections, Mn's d orbitals hold 5.22 electrons, and dxy + dx²−y² − (dxz + dyz)/2 − dz² is +0.01, with z along the axis of Vzz. These counts move charge from anions to cations, so they compare only between sites with like neighbours, and to about 0.03 electron. A positive imbalance makes Vzz more positive, but uneven p orbitals, which aren't counted, often outweigh it.", "The remaining notes are on the crystal's structure and ground state.", "Its volume ends 5% smaller than in the measured structure from which it began. The calculation leaves out thermal and zero-point expansion."]}, "run_times": {"this_property": ["r²SCAN+rVV10 single point with electric field gradients (76 atoms, 48 k-points, spin-polarised): 3.3 min on 16 vCPUs (AMD EPYC).", "r²SCAN+rVV10 single point (76 atoms, 48 k-points, spin-polarised): 3.9 min on 16 vCPUs (AMD EPYC).", "Together these used 1.9 vCPU-hours."]}}